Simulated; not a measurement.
{"series": "Wet etching by H₃PO₄, with 4 further water molecules: Si(OH)₃ bound to another Si through O", "what_changes": "the group that leaves", "about": "These values are gathered from the members' own records, and the series may have further members that aren't given here. A pair of members is compared in the methods that have both. The methods disagree on it if two put it in opposite orders, each by more than any stated margin, and it's otherwise too close to tell if one is within that margin. Signs are counted likewise. A percentage is null where the mean size is within the margin. Agreement between methods doesn't show that they're right.", "quantities": [{"quantity": "the free-energy barrier at 25 °C, in kJ/mol, as the largest rise from the separate reactants, their complex or an intermediate", "methods_and_checks": ["Each cluster is a free molecule, whose name gives the bond that breaks after a dash, or as atoms 1 and 2 of its SMILES, and one step's rate isn't a film's etch rate. The functionals' values are def2-TZVPD single points by PySCF 2.15.1, in SMD water unless another continuum is named, on B3LYP-D4's structures, which a learned potential proposed, and with B3LYP-D4's vibrations. Any CCSD(T) is Psi4 1.11's DLPNO, with MP2's correction to the basis limit and ωB97M-V's solvation. The separate reactants are the cluster alone, and the etchant with its waters, each at 1 mol/L but for water, which is pure. Every method's barrier is along the path whose top is the lowest found by ωB97M-V, though it may start from a minimum beside that path, and every method's highest free energy is on that same path, which needn't be the lowest by the other methods. These calculations missed their check against measurements. ωB97M-V's barriers are 13 kJ/mol (17%) off on average for molecules in water, and order 49 of 53 clearly different pairs rightly, but its differences are about as far off as the measured ones are large. Against films' etch rates it's 27 kJ/mol (30%) off for Si, Ge and their compounds, and 44 (54%) too low for metals' oxides. It orders only 24 of 35 clear pairs of films rightly, and wrongly makes nitride faster than silica in dilute HF, and Ge slower than Si in H₂O₂."], "members": [{"member": "Si(OH)₃–OSiH₃", "note": "Associative.", "ωB97M-V": 72.1, "PBE0-D3(BJ)": 62.1, "r²SCAN-D4": 56.9, "ωB97M-V in C-PCM": 75.9}, {"member": "Si(OH)₃–OSi(OH)₃", "note": "Associative.", "ωB97M-V": 75.0, "LC-ωPBE-D3(BJ)": 68.2, "ωB97M-V in C-PCM": 76.2}]}, {"quantity": "the path's highest free energy above the separate reactants at 25 °C, in kJ/mol", "methods_and_checks": ["Each cluster is a free molecule, whose name gives the bond that breaks after a dash, or as atoms 1 and 2 of its SMILES, and one step's rate isn't a film's etch rate. The functionals' values are def2-TZVPD single points by PySCF 2.15.1, in SMD water unless another continuum is named, on B3LYP-D4's structures, which a learned potential proposed, and with B3LYP-D4's vibrations. Any CCSD(T) is Psi4 1.11's DLPNO, with MP2's correction to the basis limit and ωB97M-V's solvation. The separate reactants are the cluster alone, and the etchant with its waters, each at 1 mol/L but for water, which is pure. Every method's barrier is along the path whose top is the lowest found by ωB97M-V, though it may start from a minimum beside that path, and every method's highest free energy is on that same path, which needn't be the lowest by the other methods. These calculations missed their check against measurements. ωB97M-V's barriers are 13 kJ/mol (17%) off on average for molecules in water, and order 49 of 53 clearly different pairs rightly, but its differences are about as far off as the measured ones are large. Against films' etch rates it's 27 kJ/mol (30%) off for Si, Ge and their compounds, and 44 (54%) too low for metals' oxides. It orders only 24 of 35 clear pairs of films rightly, and wrongly makes nitride faster than silica in dilute HF, and Ge slower than Si in H₂O₂."], "members": [{"member": "Si(OH)₃–OSiH₃", "ωB97M-V": 72.1, "PBE0-D3(BJ)": 62.1, "r²SCAN-D4": 56.9, "ωB97M-V in C-PCM": 75.9}, {"member": "Si(OH)₃–OSi(OH)₃", "ωB97M-V": 75.0, "PBE0-D3(BJ)": 63.1, "r²SCAN-D4": 57.0, "LC-ωPBE-D3(BJ)": 68.2, "ωB97M-V in C-PCM": 76.2}]}, {"quantity": "the free energy of the whole reaction with the neutral reagent, between separate molecules with no explicit water at 25 °C, in kJ/mol", "methods_and_checks": ["Each cluster is a free molecule, whose name gives the bond that breaks after a dash, or as atoms 1 and 2 of its SMILES, and one step's rate isn't a film's etch rate. The functionals' values are def2-TZVPD single points by PySCF 2.15.1, in SMD water unless another continuum is named, on B3LYP-D4's structures, which a learned potential proposed, and with B3LYP-D4's vibrations. Any CCSD(T) is Psi4 1.11's DLPNO, with MP2's correction to the basis limit and ωB97M-V's solvation. The separate reactants are the cluster alone, and the etchant with its waters, each at 1 mol/L but for water, which is pure.", "Against eight measured equilibria, ωB97M-V's net reactions are 28 kJ/mol (109%) too favourable for the four in which HF replaces a borate's OH, and 6 (47%) off on average for the rest."], "members": [{"member": "Si(OH)₃–OSiH₃", "ωB97M-V": 12.1, "PBE0-D3(BJ)": 12.0, "r²SCAN-D4": 12.3, "LC-ωPBE-D3(BJ)": 12.2, "CCSD(T)": 12.9, "ωB97M-V in C-PCM": 11.0}, {"member": "Si(OH)₃–OSi(OH)₃", "ωB97M-V": 7.5, "PBE0-D3(BJ)": 7.2, "r²SCAN-D4": 7.6, "LC-ωPBE-D3(BJ)": 7.4, "CCSD(T)": 7.5, "ωB97M-V in C-PCM": 6.6}], "agreement": {"margin": 4.0, "all methods": {"on_each_member's_sign": {"agree": 2, "disagree": 0}, "on_each_pair's_order": {"agree": 1, "disagree": 0}}, "PBE0-D3(BJ) against ωB97M-V": {"on_each_member's_sign": {"agree": 2, "disagree": 0}, "on_each_pair's_order": {"agree": 1, "disagree": 0}, "mean_difference": -0.2, "mean_absolute_difference_as_percent_of_the_mean_size": 2.0, "mean_absolute_difference_in_changes_between_members_as_percent_of_their_mean_size": 4.3}, "r²SCAN-D4 against ωB97M-V": {"on_each_member's_sign": {"agree": 2, "disagree": 0}, "on_each_pair's_order": {"agree": 1, "disagree": 0}, "mean_difference": 0.15, "mean_absolute_difference_as_percent_of_the_mean_size": 1.5, "mean_absolute_difference_in_changes_between_members_as_percent_of_their_mean_size": 2.2}, "LC-ωPBE-D3(BJ) against ωB97M-V": {"on_each_member's_sign": {"agree": 2, "disagree": 0}, "on_each_pair's_order": {"agree": 1, "disagree": 0}, "mean_difference": 0.0, "mean_absolute_difference_as_percent_of_the_mean_size": 1.0, "mean_absolute_difference_in_changes_between_members_as_percent_of_their_mean_size": 4.3}, "CCSD(T) against ωB97M-V": {"on_each_member's_sign": {"agree": 2, "disagree": 0}, "on_each_pair's_order": {"agree": 1, "disagree": 0}, "mean_difference": 0.4, "mean_absolute_difference_as_percent_of_the_mean_size": 4.1, "mean_absolute_difference_in_changes_between_members_as_percent_of_their_mean_size": 17.4}, "ωB97M-V in C-PCM against ωB97M-V": {"on_each_member's_sign": {"agree": 2, "disagree": 0}, "on_each_pair's_order": {"agree": 1, "disagree": 0}, "mean_difference": -1.0, "mean_absolute_difference_as_percent_of_the_mean_size": 10.2, "mean_absolute_difference_in_changes_between_members_as_percent_of_their_mean_size": 4.3}}}]}